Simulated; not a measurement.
{"formula": "ZrGeSb", "space_group": "P4/nmm", "property": "surface energy and work function", "of": {"face": "(1 0 0)", "termination": "ZrGeSb, with ZrGeSb at 1.91 Å beneath it as cut"}, "method": {"name": "r²SCAN on a slab", "program": "dft", "known_error": "In our r²SCAN tests, work functions were 0.2 eV too low on average and up to 0.7 (37 faces of 16 crystals), and five elements' mean surface energies within 21% of measurement; compounds' are untested."}, "notes": ["The surface stress is rough: in our test on one face of a metal, it went from 0.8 to 1.9 N/m with the mesh and the thickness.", "The cut breaks 12.0 Zr–Sb (2.96 Å), 6.0 Ge–Ge (2.70 Å) and 6.0 Zr–Ge (2.89 Å) bonds per nm², for the two new faces together.", "The slab is bare and stoichiometric. A learned potential (PET-OMat) chose its cut and starting positions, from which r²SCAN relaxed it. A reconstruction may have been missed, and no other thickness was tried.", "The values leave out spin–orbit coupling."], "structure": {"origin_choice": 2, "cell": {"a": 3.822, "c": 8.7}, "sites": [["Zr", "2c", 0.25, 0.25, 0.2494], ["Ge", "2a", 0.75, 0.25, 0], ["Sb", "2c", 0.25, 0.25, 0.6107]], "relaxed_in": "r²SCAN", "starting_structure": "a calculated one from the Materials Project", "slab": {"atoms": 24, "thickness_A": 15.3, "surface_cell": {"a": 3.82, "b": 8.7, "gamma": 90.0}}}, "values": {"surface_energy_J_per_m2": 1.35, "work_function_eV": 4.14, "tensile_surface_stress_averaged_over_directions_N_per_m": 1.2, "outer_atoms_move_out_from_slab_middle_A": {"Zr": -0.1, "Ge": -0.07, "Sb": 0.06}}, "ground_state": {"method": "r²SCAN", "program": "dft", "energy_above_hull_meV_per_atom": 2, "magnetic_order": "none"}, "notes_on_the_results": {"notes": ["Another cut of this face gives 1.32 J/m²."]}, "run_times": {"this_property": ["The learned potential PET-OMat, first guess at the structure, which DFT may not use (6 atoms): 11 s on 4 vCPUs (AMD EPYC).", "The learned potential PET-OMat, screening and relaxations of candidate slabs, 3 runs (at most 112 atoms): from 27 s (1 face) to 2.3 min (12 faces) on 16 vCPUs, summing to 3.4 min.", "r²SCAN relaxation in a fixed cell, 4 runs (cell with vacuum): from 10 s (12 atoms, 100 k-points, 5 steps) to 2.7 min (48 atoms, 30 k-points, 6 steps) on 16 vCPUs (AMD EPYC), summing to 4.2 min.", "r²SCAN single point, 4 runs: from 18 s (6 atoms, 1,800 k-points) to 53 s (6 atoms, 1,710 k-points) on 4 vCPUs (AMD EPYC), summing to 2.2 min.", "r²SCAN single point, 4 runs: from 21 s (12 atoms, 1,020 k-points) to 2.0 min (48 atoms, 60 k-points, cell with vacuum) on 16 vCPUs (AMD EPYC), summing to 3.6 min.", "Together these used 3.1 vCPU-hours.", "These runs were for 4 cuts of its faces together."]}}